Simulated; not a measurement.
{"property": "core-level binding energies and their shifts (XPS)", "surface": "α-cristobalite SiO₂(101) with 4.9 single silanols per nm²", "species": "What this step leaves on the surface.", "step": "First ligand exchange, on α-cristobalite SiO₂(101) with 4.9 single silanols per nm²: WF₆ binds at O–H and loses F as HF", "equation": "O–H* + WF₆ → O–WF₅* + HF", "notation": "A star marks what is bound to the surface.", "molecules": ["WF₆, tungsten hexafluoride", "HF, hydrogen fluoride"], "structure_from": "r²SCAN+rVV10 in our DFT code relaxed it, after a search with a learned potential. In that functional the step's energy is -0.17 eV, where a negative one is downhill. That doesn't show that the step occurs, and the product may have lower forms.", "series": ["Core levels after a step on several surfaces: WF₆ binds at X–H and loses F as HF, changing the surface", "Core levels after a step on α-cristobalite SiO₂(101) with 4.9 single silanols per nm²: MF₆ binds at O–H and loses F as HF, changing the central atom M", "Core levels after a step on α-cristobalite SiO₂(101) with 4.9 single silanols per nm²: WL₆ binds at O–H and loses L as HL, changing the ligand L", "Core levels after a step on α-cristobalite SiO₂(101) with 4.9 single silanols per nm²: WF₆ loses one F after another, the first as it arrives from the gas, changing the number of ligands already lost"], "slab": "The slab was cut from the bulk crystal, with two sheets of tetrahedra. Its lowest layers are held at the bulk's places, and their cut bonds are capped with H. Its top was annealed with the learned potential PET-MAD-S 1.6, and r²SCAN+rVV10 then chose among several forms. Here its cell has 64 O, 32 Si, 15 H, W and 5 F in all, on 1.63 nm², which makes 0.61 of the added species per nm².", "definition": "A binding energy is the energy that takes one electron out of that atom's core shell, with the other electrons relaxed and the nuclei held, as in the main line of an X-ray photoelectron spectrum (XPS). It counts from the clean face's vacuum level, with the substrate's own lines held where they are on the clean face, as spectra are aligned in practice. A measured spectrum counts from the sample's Fermi level, and so lies several eV lower, so it's the distances between the lines here, the substrate's included, that compare with one. A shift is this line less the other, so that a positive one is a higher binding energy. Its initial-state part is the change in the depth of the shell's Kohn–Sham level without a hole, and its final-state part is the rest, which is negative where the hole is better screened. Satellites, multiplets and vibrations are left out.", "method": "Plane-wave PAW DFT in VASP 6.6.1, in r²SCAN, HSE06 and PBEsol, all on that one structure, with a cutoff of 450 eV, real-space projectors, Gaussian smearing of 0.05 eV, the Γ point, and the Coulomb kernel cut off across the vacuum. The PAW files are O, Si_GW, H, W_sv_GW and F. Each energy is the difference of two self-consistent total energies, with and without the hole (ΔSCF). The hole is spherical and has no spin, and the rest of the core is frozen. The runs have no spin. The electron leaves the slab. Our own classical correction turns the thin slab, with a hole in every cell, into a thick solid with one hole. It treats the hole as a charge in a layered dielectric (after Komsa and Pasquarello, Phys. Rev. Lett. 110, 095505, 2013), whose permittivity is the slab's own answer to a field in r²SCAN. With a hole the bands' fillings are held, with few or no empty bands, so VASP's warnings of too few bands and of their order are expected. The energy is minimised until a step gains under 3 meV, or for at most 16 steps (twice, if those still gain over 30), in PBEsol from the ground state's orbitals, and then in each other functional from the last one's. That aims at the state which grows out of the ground state, though where the hole pulls an empty level down, electrons can drift into it. Charges are Bader's, from critic2, and count the hole's own. They're only a rough guide to a shift, since a hole makes its atom's basin swell, and the border between two atoms of one element moves easily. So a species' gain of Bader electrons overstates what the hole draws from the slab, most of all where its atom is bonded to the surface. A bond here is a distance within about 0.4 Å of the sum of two covalent radii.", "scale": "The calculation gives only differences, so each functional is made to match one measured line of each element, which no shift depends on: W 4f7/2 at 31.4 eV from the Fermi level in tungsten (as given by the X-Ray Data Booklet), with HSE06 made to match r²SCAN on a smaller cell of it; F 1s at 694.31 eV in HF gas (as given by Beach, 1985); O 1s at 539.9 eV in H2O gas (as given by Ozaki et al., 2016); Si 2p3/2 at 107.1 eV in SiH4 gas (our estimate from the 107.3 eV that Ozaki et al., 2016 give for Si 2p, which we take for the doublet's centre).", "known_errors": "Our lab check was on OH, water and small molecules on oxides, half of them on TiO₂. r²SCAN missed 14 measured shifts between two lines of one element in one sample by 0.30 eV on average, or 11% of their mean size (HSE06 by 0.31 eV and PBEsol by 0.29 eV), and by 1.1 at most, and had the right sign in 14 of the 14 of 0.2 eV or more. It missed 4 distances between lines of unlike elements by 0.34 eV on average, or 0.16% (HSE06 by 0.26 eV and PBEsol by 0.53 eV), and by 0.5 at most. That met our own marks. It had no case like this one, with such a species on this sort of substrate, so these values' errors may be larger. A transition metal's own line in a compound is less sure: r²SCAN missed 6 measured shifts of Ti, Cr, Fe and Co between gases by 0.45 eV on average, or 18% (HSE06 by 0.30 eV). The scale of W is set in a metallic crystal, and carries over to other materials less well. On such scales r²SCAN's binding energies of gases were off from measurements by -0.1 to +0.1 eV for Sn, -1.2 to -0.3 eV for Ti, -1.1 to -0.3 eV for Cr, +0.3 to +0.4 eV for Fe and +0.2 to +0.9 eV for Co (at most 0.3%), and no other element was tested. A distance between such a line and another element's has that error too, and shifts between like compounds should be surer. On the molecules by which we chose the PAW files, r²SCAN's shifts differed on average from those of all-electron PySCF, whose whole core relaxes, by 0.07 eV for W (1%; 4 molecules; 0.03 eV in the final-state part alone), 0.03 eV for F (3%; 8 molecules; 0.01 eV in the final-state part alone), 0.03 eV for O (2%; 8 molecules; 0.05 eV in the final-state part alone) and 0.18 eV for Si (7%; 6 molecules; 0.11 eV in the final-state part alone). In tests on a few insulators and semiconductors, a line moved by 0.03 eV on average and 0.16 at most with the holes twice as far apart, at the same coverage (21 holes, in PBEsol); by 0.03 eV on average and 0.10 at most with a thicker slab (9 holes, in PBEsol); by 0.01 eV on average and 0.08 at most with a finer k-mesh (15 holes, in PBEsol); by 0.03 eV on average and 0.13 at most with a cutoff of 600 eV and exact projectors (9 holes, in r²SCAN). Between our thin slabs of one compound, the distance of the substrate's own lines from each other varies by up to about 0.4 eV (0.7 in SrTiO₃). No shift of a surface species from a free molecule was checked against measurements, and such a one also has the error of the face's vacuum level. The lines are for this coverage, and include the field of the species in the other cells. In three PBEsol tests outside metals, a quarter of the coverage moved a line by 0.14 to 0.37 eV, or 14 to 27% of the species' change to the vacuum level. A line also depends on its structure: bonds 0.02 Å shorter moved one molecule's Hf 4f by 0.22 eV.", "substrate": {"about": "Its own lines are of a hole on one atom near the clean slab's middle, which is only 4 Å under its outermost atoms, moved by their initial-state shifts to the mean of that element's atoms there.", "binding_energy_eV": {"Si 2p3/2": {"r²SCAN": 108.64, "HSE06": 108.69, "PBEsol": 108.4}, "O 1s": {"r²SCAN": 537.97, "HSE06": 537.95, "PBEsol": 537.94}}, "electronic_permittivity_in_the_slab's_middle_in_r²SCAN": 2.2, "change_of_the_vacuum_level_from_the_clean_face's_in_r²SCAN_eV": 0.22}, "lines": [{"line": "W 4f7/2", "atom": "W1", "which_is": "W in F5W, bonded to 5 F, and to O of the surface", "atoms_like_it_with_itself": 1, "bond_lengths_ang": {"F": [1.84, 1.84, 1.85, 1.86, 1.87], "surface O": [1.83]}, "height_over_the_clean_face's_outermost_heavy_atom_ang": 1.8, "rerun": "So r²SCAN and HSE06 were run again from r²SCAN's own ground state, which stops sooner, with less of that transfer, and those are the values here. Where a transfer is real, the first value may be the better one. PBEsol's correction for the images takes the new dipole too. At first r²SCAN gave 43.92 eV.", "doubt": "Its energy was slow to settle, probably as electrons drifted into a level that the hole pulls down. So every functional's value may include some or all of that transfer, and a measured line may be split, or lie higher. The functionals differ by over 1 eV, which is far more than usual.", "binding_energy_eV": {"r²SCAN": 44.11, "HSE06": 44.66, "PBEsol": 43.39}, "shifts": [{"from": "free WF6's W bonded to 6 F", "eV": {"r²SCAN": -1.76, "HSE06": -1.79, "PBEsol": -1.79}, "initial-state_part_in_r²SCAN_eV": -0.57, "final-state_part_in_r²SCAN_eV": -1.19}], "in_r²SCAN": {"bader_charge_without_and_with_the_hole_e": [3.38, 3.23], "species'_gain_of_bader_electrons_with_the_hole": 0.44, "correction_for_the_hole's_images_already_included_eV": 2.19}}, {"line": "F 1s", "atom": "F2", "which_is": "F in F5W, bonded to W", "atoms_like_it_with_itself": 5, "bond_lengths_ang": {"W": [1.86]}, "hydrogen_bonds": ["accepted from O, 1.98 Å from the H"], "height_over_the_clean_face's_outermost_heavy_atom_ang": 1.6, "doubt": "Its energy was slow to settle, probably as electrons drifted into a level that the hole pulls down. So every functional's value may include some or all of that transfer, and a measured line may be split, or lie higher. ", "binding_energy_eV": {"r²SCAN": 692.14, "HSE06": 692.2, "PBEsol": 692.07}, "shifts": [{"from": "free WF6's F bonded to W", "eV": {"r²SCAN": -1.25, "HSE06": -1.26, "PBEsol": -1.27}, "initial-state_part_in_r²SCAN_eV": -0.45, "final-state_part_in_r²SCAN_eV": -0.8}], "in_r²SCAN": {"bader_charge_without_and_with_the_hole_e": [-0.61, 0.05], "species'_gain_of_bader_electrons_with_the_hole": 0.18, "range_of_the_like_atoms'_initial-state_shifts_from_this_one_eV": [-0.34, 0.14], "correction_for_the_hole's_images_already_included_eV": 2.22}}, {"line": "O 1s", "atom": "O3", "which_is": "surface O bonded to Si, and to W of the species", "atoms_like_it_with_itself": 1, "bond_lengths_ang": {"Si": [1.65], "species W": [1.83]}, "height_over_the_clean_face's_outermost_heavy_atom_ang": 0.1, "binding_energy_eV": {"r²SCAN": 538.62, "HSE06": 538.7, "PBEsol": 538.58}, "shifts": [{"from": "the substrate's own line", "eV": {"r²SCAN": 0.65, "HSE06": 0.74, "PBEsol": 0.64}, "initial-state_part_in_r²SCAN_eV": 1.34, "final-state_part_in_r²SCAN_eV": -0.69}], "in_r²SCAN": {"bader_charge_without_and_with_the_hole_e": [-1.26, -0.77], "correction_for_the_hole's_images_already_included_eV": 2.16}}], "agreement_of_the_functionals": {"shifts_whose_sign_they_agree_on": 3, "shifts_whose_sign_they_disagree_on": 0, "their_mean_span": "0.05 eV, or 4% of the shifts' mean size"}, "clean_face's_top_atoms'_binding_energies_in_r²SCAN_eV": ["O bonded to H and Si, 0.3 Å deep: 538.52", "O bonded to 2 Si, 1.3 Å deep: 538.13", "O bonded to 2 Si, 1.9 Å deep: 538.04", "O bonded to 2 Si, 2.9 Å deep: 537.98"], "structure": {"about": "In Å, with z along the outward normal. The atoms with lines are numbered, and the rest of the species and the slab's nearest atoms follow.", "cell_ang": [[12.857, 0.0, 0.0], [-2.052, 12.692, 0.0], [0.0, 0.0, 22.0]], "atoms": ["W1 0.00 0.00 0.00", "F2 -1.32 -1.29 -0.26", "O3 0.48 0.04 -1.77", "F -0.53 0.09 1.77", "F 1.25 1.29 0.41", "F -1.29 1.31 -0.34", "F 1.18 -1.35 0.40", "Si 0.67 0.67 -3.28", "H -2.86 -0.88 -1.44", "H -2.84 2.47 -1.40", "O 1.93 1.66 -3.18", "O -0.69 1.46 -3.60", "O 0.85 -0.53 -4.33", "O -3.13 -0.35 -2.19", "H 1.55 -3.48 -1.74", "O -3.44 3.12 -1.78", "O 0.67 -3.58 -2.11"]}, "run_times": ["the ground state of a slab in VASP, in PBEsol and then r²SCAN and then HSE06, with its answer to a field (117 atoms): 2,856 s on 16 vCPUs (AMD EPYC).", "a core hole of a slab in VASP, in PBEsol and then r²SCAN and then HSE06, 3 runs (117 atoms): 862 to 1,432 s each on 16 vCPUs (AMD EPYC).", "a core hole of a slab in VASP, in r²SCAN and then HSE06 (117 atoms): 958 s on 16 vCPUs (Intel Xeon)."]}